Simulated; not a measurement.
{"formula": "SnO2", "space_group": "P4_2/mnm", "property": "core-level shift in X-ray photoemission", "of": {"line": "Sn 3d", "reference": "white tin, in space group 141"}, "method": {"name": "r²SCAN without spin–orbit coupling, with a core electron taken out of one atom in a supercell of 48 atoms, and the valence electrons relaxed (ΔSCF). Our own script subtracts the reference crystal's result", "program": "VASP 6.6.1, with our DFT code and pydefect 0.10.1 for a charged supercell's images", "known_error": "In our tests on 16 lines of oxides with a gap, 11 shifts were 0.4 to 1.5 eV above the measured ones, by 1.1 on average, and the others, which were Ti's and those of the narrow-gap Bi₂O₂Se, were up to 0.8 below them."}, "notes": ["The hole leaves the supercell charged. The screening part includes a correction of +0.61 eV for its periodic images, with the electrons' permittivity of 4.0 to 4.3 that our DFT code gives in r²SCAN.", "Counted from the valence band's top, as the known error's measurements of such crystals are too, a shift tells as much of that top as of the atom's charge. Counted from the Fermi level, as most spectra are, the line would lie higher by up to that top's real distance from the conduction band. The top is r²SCAN's, whose error differs between kinds of state, so a small shift between two crystals with unlike tops may be the functional's.", "A positive shift is a higher binding energy than the reference's. The initial-state part is from the level's depth in the ground state, and the screening part is positive where the hole is screened less well than in the reference. Satellites, vibrations and surfaces are left out.", "The level's depth is from the crystal's own cell, and the screening part from two runs of the supercell with the same settings, with the hole and without. There the hole's atom is a species of its own, and the others may have softer PAW files.", "The reference was calculated at its measured structure.", "The remaining notes are on the crystal's structure and ground state.", "The gap of an oxide of Zn, Cd, In or tetravalent Sn in r²SCAN is often half the real one."], "values": {"binding_energy_from_the_valence_band_top_eV": 484.65, "binding_energy_shift_eV": -0.25, "initial_state_part_eV": -2.09, "screening_part_eV": 1.84, "counted_from": "the valence band's top", "reference_counted_from": "the Fermi level"}, "structure": {"cell": {"a": 4.76, "c": 3.201}, "sites": [["Sn", "2a", 0, 0, 0], ["O", "4f", 0.3059, 0.3059, 0]], "relaxed_in": "r²SCAN", "starting_structure": "a calculated one from the Materials Project"}, "ground_state": {"method": "r²SCAN", "program": "our DFT code", "energy_above_hull_meV_per_atom": 0, "magnetic_order": "none"}, "notes_on_the_results": {"notes": ["The remaining notes are on the crystal's structure and ground state.", "The crystal's relaxation began in space group Pnnm with 6 atoms in the primitive cell, and ended within 0.03 Å of the higher symmetry of space group P4_2/mnm."]}, "run_times": {"this_property": ["Our DFT code, r²SCAN DFPT permittivity and Born charges with their ground state (6 atoms, 250 k-points, 360-point k-mesh for the field's response in a reduced basis): 38 s on 16 vCPUs (AMD EPYC).", "pydefect, image-charge correction: 2 s on 4 vCPUs (AMD EPYC).", "Its runs, timed or not, include those on its reference."]}}